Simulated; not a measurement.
{"material": "amorphous Si₀.₈B₀.₂O₁.₃₈N₀.₃₅ on InAs", "family": "amorphous insulators on silicon, germanium and other cubic channels", "design": {"channel": "InAs", "host": "Si", "guest": "B", "share": 0.2, "nitrogen": 0.2}, "what": "one periodic stack of amorphous Si₀.₈B₀.₂O₁.₃₈N₀.₃₅ and InAs(001), with two interfaces", "formula": "In48As40B13N25O100Si53", "method": "A stack is periodic, with two abrupt interfaces on InAs(001), and has no native oxide, interlayer, hydrogen or fixed charge. Both of the channel's faces end in In. The insulator has just enough extra anions to take the electrons of the faces' cut bonds. The insulator was melted and quenched between the faces by the learned potential PET-MAD, with every mass set to 25 u, under restraints that keep the channel whole, its back bonds free of anions, the anions apart and the film unpolarised. Then r²SCAN relaxed it for up to about eight steps at one k-point, with the channel's inner planes held, and lined up the two sides by the potentials at their atoms. The insulator's edges are medians over 6 cells of the glass alone, which PET-MAD quenched and r²SCAN relaxed. They are from PBE0 with 1/ε∞ of exact exchange, in one snapshot of PET-MAD's zero-point and 300 K vibrations. The channel's edges are HSE06's at r²SCAN's lattice, with the valence edge raised as spin–orbit coupling raises r²SCAN's. The code is our DFT code, but for the channel's lattice and spin–orbit shift and the glass's ε∞, which are VASP's.", "check_against_measurements": {"summary": "This method failed its check, against internal photoemission from one group on 12 channels and photoemission from seven groups on silicon. Between channels, a change in the insulator's conduction edge over the channel's valence edge was 0.68 eV off (root mean square), where 0.5 was allowed and predicting no change gives 0.70. A change of insulator was 0.69 eV off for electrons, against 0.64, and 0.87 for holes, against 0.92. Without silica, both were about twice as far off as predicting no change. Against internal photoemission, the conduction edges of insulators other than silica lay 0.5 eV too low on silicon, on average, and 0.5 eV too high on germanium. Barriers for holes were 0.7 eV too high on average, and Al₂O₃'s and HfO₂'s on silicon 0.9 to 2.3 eV too high. Nine of the alloy channels weren't compared, SiGe among them. The channel's gap, which the barrier for electrons subtracts, is unchecked, as are the density, the permittivity and the bonds.", "properties": {}}, "caveats": ["The potential feels no long-range field, and it sets where the ions near the interface end up, and so the interface's dipole. Melting eight pairs again in r²SCAN moved their mean barriers by up to 0.7 eV, and the standard errors leave that out.", "A stack has a gap if r²SCAN gives it over 0.3 eV at its one k-point. The others are averaged in, and the mean is unsound if they are the majority.", "By our own rule, a cell is partly crystallised if its cations' strongest Bragg peak is over half a perfect crystal's. Glassy ones have 0.15 to 0.4 of it, and some lie between.", "The hybrid's gaps of these glasses can miss those of real films by about 2 eV either way. Silica's is 9.9 eV against a measured 8.9 (Afanas'ev and Stesmans, 2000)."], "this_stack": {"electron_barrier_ev": null, "hole_barrier_ev": null, "r2scan_gap_at_one_k_point_ev": 0.01}, "mean_of_all_stacks": {"electron_barrier_ev": null, "hole_barrier_ev": null, "percent_with_a_gap": 40.0}, "partly_crystallised": false, "strongest_bragg_peak_of_the_cations": 0.226, "mean_atom_of_the_channel_faces": {"bonds_to_insulator_anions": 2.188, "bonds_to_insulator_cations": 0.062, "bonds_along_the_face": 0.125, "share_with_under_four_bonds": 0.0}, "largest_force_left_ev_angstrom": 0.047, "quench_ps": 13.8, "structure_from_learned_potential": {"lattice_angstrom": [[12.219, 0.0, 0.0], [0.0, 12.219, 0.0], [0.0, 0.0, 33.472]], "sites_fractional": [["In", 0.0132, 0.0182, 0.4605], ["In", 0.2916, 0.2872, 0.4463], ["In", 0.0395, 0.5164, 0.4433], ["In", 0.2124, 0.7716, 0.4552], ["In", 0.5458, 0.0335, 0.4579], ["In", 0.7398, 0.276, 0.4561], ["In", 0.4475, 0.4751, 0.4529], ["In", 0.7737, 0.7191, 0.4595], ["As", 0.138, 0.3717, 0.4023], ["As", 0.3961, 0.125, 0.4107], ["As", 0.1149, 0.898, 0.4035], ["As", 0.366, 0.6454, 0.411], ["As", 0.6174, 0.3943, 0.41], ["As", 0.8709, 0.1364, 0.4148], ["As", 0.6442, 0.8697, 0.4181], ["As", 0.895, 0.6323, 0.4035], ["In", 0.9948, 0.2458, 0.3648], ["In", 0.2616, 0.0095, 0.3645], ["In", 0.0096, 0.7606, 0.36], ["In", 0.2608, 0.5135, 0.3627], ["In", 0.509, 0.2567, 0.364], ["In", 0.7566, 0.0023, 0.3678], ["In", 0.5064, 0.7563, 0.3675], ["In", 0.7551, 0.5058, 0.3646], ["As", 0.125, 0.125, 0.3194], ["As", 0.375, 0.375, 0.3194], ["As", 0.125, 0.625, 0.3194], ["As", 0.375, 0.875, 0.3194], ["As", 0.625, 0.125, 0.3194], ["As", 0.875, 0.375, 0.3194], ["As", 0.625, 0.625, 0.3194], ["As", 0.875, 0.875, 0.3194], ["In", 0.0, 0.0, 0.2738], ["In", 0.25, 0.25, 0.2738], ["In", 0.0, 0.5, 0.2738], ["In", 0.25, 0.75, 0.2738], ["In", 0.5, 0.0, 0.2738], ["In", 0.75, 0.25, 0.2738], ["In", 0.5, 0.5, 0.2738], ["In", 0.75, 0.75, 0.2738], ["As", 0.125, 0.375, 0.2282], ["As", 0.375, 0.125, 0.2282], ["As", 0.125, 0.875, 0.2282], ["As", 0.375, 0.625, 0.2282], ["As", 0.625, 0.375, 0.2282], ["As", 0.875, 0.125, 0.2282], ["As", 0.625, 0.875, 0.2282], ["As", 0.875, 0.625, 0.2282], ["In", 0.0, 0.25, 0.1825], ["In", 0.25, 0.0, 0.1825], ["In", 0.0, 0.75, 0.1825], ["In", 0.25, 0.5, 0.1825], ["In", 0.5, 0.25, 0.1825], ["In", 0.75, 0.0, 0.1825], ["In", 0.5, 0.75, 0.1825], ["In", 0.75, 0.5, 0.1825], ["As", 0.125, 0.125, 0.1369], ["As", 0.375, 0.375, 0.1369], ["As", 0.125, 0.625, 0.1369], ["As", 0.375, 0.875, 0.1369], ["As", 0.625, 0.125, 0.1369], ["As", 0.875, 0.375, 0.1369], ["As", 0.625, 0.625, 0.1369], ["As", 0.875, 0.875, 0.1369], ["In", 0.9973, 0.0018, 0.0908], ["In", 0.2598, 0.2418, 0.092], ["In", 0.0006, 0.4983, 0.0928], ["In", 0.2446, 0.7603, 0.0897], ["In", 0.4999, 0.0023, 0.0906], ["In", 0.7387, 0.2586, 0.0925], ["In", 0.5062, 0.4962, 0.0924], ["In", 0.768, 0.7358, 0.094], ["As", 0.1197, 0.3621, 0.0493], ["As", 0.3756, 0.1248, 0.0394], ["As", 0.1175, 0.8884, 0.0389], ["As", 0.3736, 0.6194, 0.0513], ["As", 0.6334, 0.3867, 0.0411], ["As", 0.8541, 0.1221, 0.0489], ["As", 0.6355, 0.8597, 0.0547], ["As", 0.8869, 0.6201, 0.0426], ["In", 0.9706, 0.2571, 0.0074], ["In", 0.196, 0.0561, 0.9933], ["In", 0.0302, 0.7179, 0.9946], ["In", 0.2345, 0.4994, 0.0081], ["In", 0.4878, 0.2758, 0.9991], ["In", 0.7508, 0.9719, 0.0035], ["In", 0.5104, 0.7373, 0.0088], ["In", 0.7555, 0.5155, 0.9913], ["O", 0.6417, 0.4025, 0.9043], ["O", 0.1996, 0.671, 0.9904], ["Si", 0.7399, 0.8728, 0.6017], ["Si", 0.0062, 0.1986, 0.8571], ["O", 0.6403, 0.8822, 0.8057], ["O", 0.0452, 0.8768, 0.5668], ["O", 0.8278, 0.9581, 0.8185], ["N", 0.0336, 0.3723, 0.7172], ["Si", 0.1531, 0.4778, 0.6116], ["Si", 0.1595, 0.3842, 0.7014], ["Si", 0.8579, 0.8293, 0.9284], ["O", 0.8116, 0.152, 0.9465], ["N", 0.5141, 0.2449, 0.8653], ["Si", 0.0823, 0.0378, 0.7945], ["Si", 0.5926, 0.8685, 0.6797], ["O", 0.4874, 0.9648, 0.7661], ["Si", 0.3767, 0.4723, 0.9336], ["O", 0.3236, 0.1026, 0.5201], ["B", 0.4595, 0.2727, 0.579], ["Si", 0.6632, 0.6636, 0.931], ["Si", 0.1333, 0.9248, 0.5368], ["Si", 0.5696, 0.8609, 0.7653], ["O", 0.9764, 0.5078, 0.4979], ["O", 0.3805, 0.3308, 0.5574], ["O", 0.0395, 0.3624, 0.9252], ["O", 0.4828, 0.5735, 0.5009], ["O", 0.0347, 0.5298, 0.9511], ["Si", 0.2129, 0.1494, 0.7285], ["Si", 0.9744, 0.9216, 0.6044], ["B", 0.8111, 0.3374, 0.8559], ["O", 0.1169, 0.2749, 0.8558], ["O", 0.2562, 0.4955, 0.8025], ["Si", 0.8634, 0.6824, 0.7788], ["Si", 0.5772, 0.748, 0.5618], ["Si", 0.1317, 0.4652, 0.9207], ["Si", 0.2328, 0.8672, 0.8341], ["O", 0.5314, 0.5676, 0.7192], ["O", 0.3952, 0.9684, 0.5808], ["O", 0.1623, 0.6107, 0.4738], ["Si", 0.2766, 0.6886, 0.9507], ["O", 0.2599, 0.4783, 0.5146], ["N", 0.3097, 0.8851, 0.7921], ["Si", 0.5346, 0.4432, 0.7353], ["O", 0.0275, 0.521, 0.6029], ["N", 0.7544, 0.5554, 0.9301], ["Si", 0.171, 0.3918, 0.8359], ["Si", 0.5076, 0.6453, 0.646], ["O", 0.0551, 0.0109, 0.6274], ["O", 0.9845, 0.1158, 0.8968], ["Si", 0.474, 0.6098, 0.8704], ["Si", 0.8392, 0.0421, 0.5439], ["Si", 0.2724, 0.7852, 0.7568], ["O", 0.4936, 0.316, 0.6146], ["O", 0.0787, 0.8968, 0.6924], ["Si", 0.2599, 0.369, 0.543], ["Si", 0.1301, 0.0027, 0.6673], ["Si", 0.7827, 0.4711, 0.7527], ["N", 0.1316, 0.7694, 0.7622], ["Si", 0.273, 0.686, 0.6251], ["O", 0.8919, 0.3652, 0.5777], ["O", 0.642, 0.8628, 0.5663], ["N", 0.1691, 0.5011, 0.8724], ["O", 0.2353, 0.277, 0.7161], ["O", 0.6853, 0.3507, 0.6453], ["O", 0.8757, 0.4418, 0.787], ["N", 0.6827, 0.895, 0.6448], ["O", 0.6533, 0.4288, 0.758], ["Si", 0.3871, 0.447, 0.8128], ["O", 0.3525, 0.668, 0.8745], ["Si", 0.37, 0.0132, 0.7786], ["Si", 0.8269, 0.2853, 0.5477], ["B", 0.5448, 0.9469, 0.9488], ["O", 0.1556, 0.1256, 0.4654], ["O", 0.8003, 0.7491, 0.5925], ["O", 0.3122, 0.8376, 0.7148], ["Si", 0.3502, 0.9551, 0.6951], ["O", 0.6949, 0.1217, 0.8821], ["Si", 0.353, 0.9103, 0.9167], ["O", 0.8723, 0.9585, 0.9487], ["Si", 0.8682, 0.8369, 0.8349], ["N", 0.3186, 0.3347, 0.835], ["N", 0.827, 0.4206, 0.709], ["O", 0.2799, 0.0117, 0.935], ["O", 0.1724, 0.4172, 0.6536], ["O", 0.8016, 0.7306, 0.8188], ["O", 0.2383, 0.5744, 0.5987], ["O", 0.1241, 0.0605, 0.5387], ["Si", 0.5436, 0.3174, 0.9108], ["Si", 0.0523, 0.7727, 0.6647], ["Si", 0.2232, 0.6361, 0.8708], ["N", 0.502, 0.1682, 0.5613], ["Si", 0.3792, 0.2098, 0.8489], ["O", 0.4299, 0.4867, 0.8885], ["O", 0.1146, 0.886, 0.4908], ["Si", 0.9033, 0.4885, 0.5939], ["O", 0.6153, 0.6412, 0.9774], ["Si", 0.7916, 0.6889, 0.5503], ["O", 0.8463, 0.5574, 0.5537], ["B", 0.9782, 0.4902, 0.796], ["O", 0.2544, 0.8823, 0.5459], ["B", 0.7365, 0.4652, 0.9036], ["O", 0.9119, 0.3294, 0.658], ["Si", 0.6277, 0.1655, 0.5375], ["O", 0.4716, 0.7502, 0.532], ["O", 0.0151, 0.1122, 0.9739], ["O", 0.4802, 0.954, 0.9153], ["Si", 0.4278, 0.0539, 0.5451], ["O", 0.8999, 0.2733, 0.8542], ["O", 0.1247, 0.1099, 0.6945], ["O", 0.5199, 0.8893, 0.9804], ["O", 0.7066, 0.0592, 0.5393], ["O", 0.6967, 0.2653, 0.5578], ["O", 0.6408, 0.8858, 0.7257], ["Si", 0.5586, 0.3893, 0.6483], ["N", 0.5288, 0.7263, 0.7631], ["N", 0.4148, 0.4336, 0.7623], ["Si", 0.0724, 0.7186, 0.8053], ["O", 0.4737, 0.9401, 0.6784], ["O", 0.3297, 0.8102, 0.9477], ["Si", 0.8486, 0.4888, 0.5039], ["O", 0.5399, 0.7033, 0.6044], ["O", 0.4999, 0.9903, 0.5128], ["N", 0.3398, 0.658, 0.7637], ["O", 0.2601, 0.9789, 0.6592], ["N", 0.6462, 0.1117, 0.8061], ["O", 0.3183, 0.1565, 0.8881], ["O", 0.897, 0.9948, 0.5043], ["O", 0.1608, 0.1299, 0.7729], ["Si", 0.7045, 0.9953, 0.8109], ["O", 0.6636, 0.6629, 0.5414], ["O", 0.9628, 0.7652, 0.9429], ["O", 0.3814, 0.6022, 0.9529], ["O", 0.2092, 0.2737, 0.5132], ["B", 0.98, 0.4286, 0.951], ["N", 0.1631, 0.7265, 0.6469], ["O", 0.1854, 0.6724, 0.9161], ["O", 0.8461, 0.7491, 0.5129], ["N", 0.5564, 0.7291, 0.684], ["N", 0.9829, 0.611, 0.7944], ["Si", 0.1997, 0.1377, 0.5106], ["O", 0.9029, 0.799, 0.7596], ["N", 0.2458, 0.4467, 0.9474], ["O", 0.7625, 0.5524, 0.4765], ["O", 0.8874, 0.1678, 0.549], ["O", 0.3762, 0.6397, 0.6511], ["Si", 0.7996, 0.4028, 0.6599], ["O", 0.5504, 0.519, 0.6397], ["O", 0.2217, 0.4934, 0.7206], ["O", 0.308, 0.888, 0.8731], ["N", 0.5749, 0.6701, 0.8937], ["O", 0.8176, 0.4324, 0.878], ["O", 0.1456, 0.9677, 0.8299], ["O", 0.8213, 0.5096, 0.6305], ["O", 0.2326, 0.1859, 0.9535], ["O", 0.6441, 0.0139, 0.951], ["N", 0.3233, 0.0576, 0.7313], ["Si", 0.6396, 0.1957, 0.8445], ["B", 0.9358, 0.3698, 0.6979], ["O", 0.5223, 0.3681, 0.6948], ["O", 0.3116, 0.6686, 0.5082], ["N", 0.4532, 0.3617, 0.9464], ["O", 0.0006, 0.1147, 0.8201], ["N", 0.1816, 0.7299, 0.837], ["O", 0.7143, 0.3047, 0.8395], ["B", 0.4272, 0.6596, 0.5142], ["O", 0.9948, 0.7295, 0.7043], ["O", 0.0628, 0.4238, 0.8077], ["O", 0.7806, 0.606, 0.7537], ["B", 0.2771, 0.1272, 0.9241], ["O", 0.8512, 0.8542, 0.882], ["B", 0.3277, 0.8778, 0.5772], ["O", 0.9953, 0.8109, 0.8279], ["B", 0.4481, 0.6535, 0.7848], ["Si", 0.3015, 0.5245, 0.7555], ["Si", 0.6889, 0.1281, 0.9293], ["O", 0.1746, 0.3818, 0.5784], ["B", 0.2418, 0.5814, 0.5007], ["O", 0.0283, 0.9605, 0.7607], ["B", 0.5424, 0.6787, 0.7225], ["O", 0.9593, 0.8214, 0.6349], ["O", 0.8997, 0.3912, 0.9756], ["Si", 0.0223, 0.8346, 0.7377], ["N", 0.8226, 0.3524, 0.5032], ["O", 0.6005, 0.2207, 0.9424], ["Si", 0.9285, 0.0841, 0.9387], ["O", 0.3773, 0.1112, 0.8137], ["N", 0.8492, 0.9619, 0.5864], ["N", 0.4659, 0.5738, 0.819], ["O", 0.7391, 0.7804, 0.9413], ["O", 0.3313, 0.7879, 0.6001], ["O", 0.6165, 0.1821, 0.4874]]}, "structure_after_r2scan": {"lattice_angstrom": [[12.219, 0.0, 0.0], [0.0, 12.219, 0.0], [0.0, 0.0, 33.472]], "sites_fractional": [["In", 0.9987, 0.0019, 0.4618], ["In", 0.2931, 0.2835, 0.4489], ["In", 0.0283, 0.5033, 0.4454], ["In", 0.2025, 0.7592, 0.4581], ["In", 0.5385, 0.0213, 0.4596], ["In", 0.7294, 0.2624, 0.4581], ["In", 0.446, 0.4669, 0.4535], ["In", 0.7686, 0.7075, 0.4621], ["As", 0.1335, 0.3621, 0.4045], ["As", 0.3919, 0.1184, 0.4118], ["As", 0.1132, 0.8902, 0.4049], ["As", 0.3612, 0.6394, 0.4127], ["As", 0.616, 0.3877, 0.4108], ["As", 0.8642, 0.1285, 0.416], ["As", 0.6406, 0.8611, 0.4196], ["As", 0.8914, 0.6273, 0.4053], ["In", 0.9898, 0.2402, 0.3658], ["In", 0.2568, 0.0052, 0.3654], ["In", 0.0058, 0.7558, 0.361], ["In", 0.2535, 0.5065, 0.3644], ["In", 0.5047, 0.2521, 0.365], ["In", 0.7504, 0.9965, 0.3685], ["In", 0.5018, 0.7518, 0.3686], ["In", 0.7519, 0.5022, 0.3654], ["As", 0.125, 0.125, 0.3194], ["As", 0.375, 0.375, 0.3194], ["As", 0.125, 0.625, 0.3194], ["As", 0.375, 0.875, 0.3194], ["As", 0.625, 0.125, 0.3194], ["As", 0.875, 0.375, 0.3194], ["As", 0.625, 0.625, 0.3194], ["As", 0.875, 0.875, 0.3194], ["In", 0.0, 0.0, 0.2738], ["In", 0.25, 0.25, 0.2738], ["In", 0.0, 0.5, 0.2738], ["In", 0.25, 0.75, 0.2738], ["In", 0.5, 0.0, 0.2738], ["In", 0.75, 0.25, 0.2738], ["In", 0.5, 0.5, 0.2738], ["In", 0.75, 0.75, 0.2738], ["As", 0.125, 0.375, 0.2282], ["As", 0.375, 0.125, 0.2282], ["As", 0.125, 0.875, 0.2282], ["As", 0.375, 0.625, 0.2282], ["As", 0.625, 0.375, 0.2282], ["As", 0.875, 0.125, 0.2282], ["As", 0.625, 0.875, 0.2282], ["As", 0.875, 0.625, 0.2282], ["In", 0.0, 0.25, 0.1825], ["In", 0.25, 0.0, 0.1825], ["In", 0.0, 0.75, 0.1825], ["In", 0.25, 0.5, 0.1825], ["In", 0.5, 0.25, 0.1825], ["In", 0.75, 0.0, 0.1825], ["In", 0.5, 0.75, 0.1825], ["In", 0.75, 0.5, 0.1825], ["As", 0.125, 0.125, 0.1369], ["As", 0.375, 0.375, 0.1369], ["As", 0.125, 0.625, 0.1369], ["As", 0.375, 0.875, 0.1369], ["As", 0.625, 0.125, 0.1369], ["As", 0.875, 0.375, 0.1369], ["As", 0.625, 0.625, 0.1369], ["As", 0.875, 0.875, 0.1369], ["In", 0.9987, 0.9985, 0.0901], ["In", 0.258, 0.2422, 0.0918], ["In", 0.9973, 0.5002, 0.0918], ["In", 0.239, 0.764, 0.0889], ["In", 0.4974, 0.0038, 0.0908], ["In", 0.7384, 0.2589, 0.0925], ["In", 0.5053, 0.4968, 0.0923], ["In", 0.766, 0.7381, 0.0933], ["As", 0.1139, 0.3586, 0.0495], ["As", 0.3684, 0.1186, 0.04], ["As", 0.1072, 0.8798, 0.0366], ["As", 0.3703, 0.6208, 0.0523], ["As", 0.6259, 0.3804, 0.0412], ["As", 0.8479, 0.1154, 0.0502], ["As", 0.6294, 0.8598, 0.0547], ["As", 0.8775, 0.6173, 0.0412], ["In", 0.9634, 0.2508, 0.0085], ["In", 0.1858, 0.0503, 0.9946], ["In", 0.0186, 0.6954, 0.988], ["In", 0.2336, 0.4962, 0.0106], ["In", 0.4788, 0.2675, 1.0], ["In", 0.7437, 0.9691, 0.0031], ["In", 0.5031, 0.7383, 0.0081], ["In", 0.74, 0.51, 0.9916], ["O", 0.6404, 0.3835, 0.908], ["O", 0.1917, 0.6659, 0.9924], ["Si", 0.7253, 0.8549, 0.6022], ["Si", 0.9884, 0.1962, 0.8577], ["O", 0.6232, 0.8757, 0.8054], ["O", 0.0344, 0.8604, 0.5696], ["O", 0.8096, 0.9547, 0.817], ["N", 0.0152, 0.3548, 0.7199], ["Si", 0.1349, 0.4636, 0.6131], ["Si", 0.1422, 0.3738, 0.7033], ["Si", 0.8446, 0.8266, 0.9273], ["O", 0.7982, 0.1449, 0.9488], ["N", 0.5007, 0.2406, 0.8669], ["Si", 0.0624, 0.0324, 0.7958], ["Si", 0.5716, 0.8566, 0.6804], ["O", 0.4686, 0.9568, 0.7667], ["Si", 0.3683, 0.4679, 0.9352], ["O", 0.3089, 0.0863, 0.5202], ["B", 0.4428, 0.2559, 0.5808], ["Si", 0.6522, 0.6577, 0.9307], ["Si", 0.1177, 0.9069, 0.5374], ["Si", 0.5504, 0.8531, 0.7657], ["O", 0.965, 0.49, 0.5002], ["O", 0.3618, 0.3128, 0.56], ["O", 0.03, 0.3587, 0.9292], ["O", 0.4695, 0.5533, 0.5051], ["O", 0.0254, 0.5275, 0.9535], ["Si", 0.1948, 0.1389, 0.7296], ["Si", 0.9595, 0.9063, 0.6057], ["B", 0.7946, 0.3378, 0.8534], ["O", 0.1004, 0.271, 0.8573], ["O", 0.2358, 0.4868, 0.8043], ["Si", 0.8428, 0.6762, 0.7823], ["Si", 0.5615, 0.731, 0.5633], ["Si", 0.1233, 0.4592, 0.923], ["Si", 0.2136, 0.8628, 0.8358], ["O", 0.5109, 0.5583, 0.7205], ["O", 0.3774, 0.9513, 0.5809], ["O", 0.1514, 0.5964, 0.475], ["Si", 0.2681, 0.6836, 0.9522], ["O", 0.2426, 0.46, 0.5162], ["N", 0.2922, 0.8784, 0.7942], ["Si", 0.5133, 0.434, 0.7365], ["O", 0.0091, 0.5048, 0.6056], ["N", 0.7414, 0.5478, 0.9305], ["Si", 0.1543, 0.3886, 0.8376], ["Si", 0.4897, 0.6312, 0.6472], ["O", 0.0357, 0.9981, 0.6292], ["O", 0.9687, 0.1135, 0.8975], ["Si", 0.4603, 0.6038, 0.871], ["Si", 0.822, 0.0252, 0.5449], ["Si", 0.2531, 0.7781, 0.759], ["O", 0.4777, 0.3002, 0.6164], ["O", 0.062, 0.8857, 0.6943], ["Si", 0.2423, 0.3516, 0.5449], ["Si", 0.1115, 0.9923, 0.6687], ["Si", 0.7625, 0.4649, 0.7554], ["N", 0.1123, 0.7636, 0.7652], ["Si", 0.2542, 0.6714, 0.6273], ["O", 0.8757, 0.3457, 0.5814], ["O", 0.6276, 0.8455, 0.5675], ["N", 0.1552, 0.4961, 0.8749], ["O", 0.2166, 0.2669, 0.7173], ["O", 0.6664, 0.3366, 0.6499], ["O", 0.8564, 0.4346, 0.7894], ["N", 0.666, 0.8795, 0.6458], ["O", 0.6335, 0.4208, 0.7588], ["Si", 0.3686, 0.44, 0.8143], ["O", 0.3382, 0.6615, 0.8769], ["Si", 0.3525, 0.0063, 0.7801], ["Si", 0.8117, 0.2681, 0.5501], ["B", 0.5341, 0.9425, 0.9481], ["O", 0.1393, 0.1061, 0.4664], ["O", 0.7826, 0.7299, 0.5961], ["O", 0.2927, 0.8298, 0.7167], ["Si", 0.3313, 0.9458, 0.6964], ["O", 0.6867, 0.1267, 0.8826], ["Si", 0.3406, 0.9053, 0.9176], ["O", 0.8635, 0.9524, 0.9499], ["Si", 0.8488, 0.8355, 0.8355], ["N", 0.3036, 0.3294, 0.8376], ["N", 0.8114, 0.4156, 0.7118], ["O", 0.2732, 0.0081, 0.9376], ["O", 0.1532, 0.4053, 0.6558], ["O", 0.7815, 0.7268, 0.8219], ["O", 0.2181, 0.562, 0.6006], ["O", 0.1105, 0.0423, 0.5397], ["Si", 0.5322, 0.3102, 0.9125], ["Si", 0.035, 0.7612, 0.6681], ["Si", 0.2082, 0.6319, 0.873], ["N", 0.4861, 0.1519, 0.5628], ["Si", 0.3655, 0.2046, 0.8502], ["O", 0.4216, 0.481, 0.8903], ["O", 0.0922, 0.8649, 0.4925], ["Si", 0.886, 0.4703, 0.5958], ["O", 0.606, 0.6379, 0.9779], ["Si", 0.7758, 0.6697, 0.5534], ["O", 0.8319, 0.5393, 0.5559], ["B", 0.9579, 0.4853, 0.7993], ["O", 0.2399, 0.8629, 0.5446], ["B", 0.7251, 0.4588, 0.9031], ["O", 0.8906, 0.3113, 0.6631], ["Si", 0.6128, 0.1507, 0.5398], ["O", 0.4576, 0.734, 0.5331], ["O", 0.004, 0.1066, 0.9744], ["O", 0.4691, 0.9448, 0.9147], ["Si", 0.4124, 0.0378, 0.5454], ["O", 0.8828, 0.2724, 0.857], ["O", 0.1054, 0.0994, 0.696], ["O", 0.5076, 0.8927, 0.9815], ["O", 0.6895, 0.0425, 0.5415], ["O", 0.6821, 0.2486, 0.561], ["O", 0.6214, 0.8765, 0.7258], ["Si", 0.5392, 0.3753, 0.6501], ["N", 0.5078, 0.7192, 0.7638], ["N", 0.3934, 0.4265, 0.7637], ["Si", 0.053, 0.713, 0.8084], ["O", 0.4543, 0.9286, 0.6788], ["O", 0.3196, 0.8057, 0.9493], ["Si", 0.8367, 0.4727, 0.5056], ["O", 0.5196, 0.6918, 0.6061], ["O", 0.4851, 0.9738, 0.5134], ["N", 0.319, 0.6501, 0.7655], ["O", 0.2412, 0.9691, 0.6605], ["N", 0.6245, 0.1053, 0.8077], ["O", 0.3063, 0.1515, 0.8898], ["O", 0.8784, 0.9787, 0.5049], ["O", 0.1428, 0.122, 0.774], ["Si", 0.6853, 0.9904, 0.8102], ["O", 0.6481, 0.643, 0.5449], ["O", 0.9515, 0.7607, 0.9388], ["O", 0.3725, 0.5975, 0.9548], ["O", 0.1922, 0.2563, 0.5152], ["B", 0.9702, 0.4256, 0.9543], ["N", 0.1453, 0.7044, 0.6527], ["O", 0.1732, 0.6677, 0.9189], ["O", 0.8321, 0.7334, 0.5174], ["N", 0.5377, 0.7176, 0.6849], ["N", 0.962, 0.6054, 0.7982], ["Si", 0.1847, 0.1206, 0.5109], ["O", 0.8834, 0.7919, 0.7625], ["N", 0.2372, 0.4431, 0.9496], ["O", 0.7534, 0.5401, 0.4784], ["O", 0.8714, 0.15, 0.5508], ["O", 0.3581, 0.625, 0.6527], ["Si", 0.7807, 0.3895, 0.6628], ["O", 0.5339, 0.5055, 0.641], ["O", 0.196, 0.4842, 0.7238], ["O", 0.2875, 0.8842, 0.8753], ["N", 0.5616, 0.6646, 0.8942], ["O", 0.7981, 0.4372, 0.8733], ["O", 0.1259, 0.9629, 0.8314], ["O", 0.8043, 0.4924, 0.6324], ["O", 0.2223, 0.1813, 0.9556], ["O", 0.6353, 0.0053, 0.949], ["N", 0.3054, 0.049, 0.7325], ["Si", 0.6256, 0.1936, 0.8447], ["B", 0.9148, 0.3568, 0.7014], ["O", 0.4991, 0.3581, 0.6963], ["O", 0.2989, 0.6495, 0.5109], ["N", 0.4462, 0.3596, 0.9489], ["O", 0.9816, 0.1122, 0.8207], ["N", 0.1633, 0.7251, 0.8398], ["O", 0.6996, 0.302, 0.8364], ["B", 0.4134, 0.6411, 0.5166], ["O", 0.9755, 0.7205, 0.7076], ["O", 0.043, 0.4193, 0.8105], ["O", 0.76, 0.5993, 0.7574], ["B", 0.2669, 0.1231, 0.926], ["O", 0.8296, 0.8619, 0.8821], ["B", 0.3095, 0.8614, 0.5771], ["O", 0.9761, 0.8057, 0.831], ["B", 0.4281, 0.6465, 0.7858], ["Si", 0.2801, 0.5169, 0.7574], ["Si", 0.6769, 0.1234, 0.9295], ["O", 0.1579, 0.3668, 0.5806], ["B", 0.2287, 0.5639, 0.5022], ["O", 0.0082, 0.9541, 0.7624], ["B", 0.5225, 0.6691, 0.7238], ["O", 0.9458, 0.8057, 0.6364], ["O", 0.8912, 0.3898, 0.9793], ["Si", 0.0032, 0.8272, 0.7404], ["N", 0.8076, 0.3375, 0.5063], ["O", 0.5834, 0.2087, 0.9445], ["Si", 0.9161, 0.0797, 0.9395], ["O", 0.3604, 0.105, 0.8151], ["N", 0.8335, 0.9438, 0.5876], ["N", 0.4472, 0.5668, 0.8201], ["O", 0.7286, 0.7737, 0.9414], ["O", 0.306, 0.7752, 0.6023], ["O", 0.6051, 0.1694, 0.4897]]}, "definitions": "The barrier for holes is the channel's valence edge less the insulator's, and that for electrons is the insulator's conduction edge less the channel's. By our own rule, the glass's valence edge passes over one filled level for every 20 anions, which in oxides usually puts it 0.2 to 0.7 eV under the highest, and with nitrogen can put it further. Its conduction edge passes over up to as many empty levels that are spread over fewer than ten atoms.", "notes_on_the_results": {"why_null": "Most of this design's stacks have no gap, so charge can cross their interfaces and pin the line-up. The mean barriers are left null, as are those of each stack with no gap."}, "run_times": ["r²SCAN and HSE06 on the channel's crystal in our DFT code (8 atoms): 52 s on 16 vCPUs (AMD EPYC).", "melt, quench and vibrations of the glass with PET-MAD, 6 runs (123 atoms): 1,423 to 1,888 s each on 4 vCPUs (AMD EPYC, Intel Xeon).", "r²SCAN relaxation of the glass in our DFT code, 6 runs (123 atoms): 105 to 310 s each on 16 vCPUs (AMD EPYC, Intel Xeon).", "levels of the glass in our DFT code, once with HSE06 and twice with dielectric-dependent PBE0, 6 runs (123 atoms): 286 to 684 s each on 16 vCPUs (AMD EPYC, Intel Xeon).", "melt and quench of the insulator on the channel with PET-MAD, 10 runs (279 atoms): 1,120 to 1,779 s each on 16 vCPUs (AMD EPYC).", "r²SCAN relaxation of the stack in our DFT code, 10 runs (279 atoms): 307 to 1,328 s each on 16 vCPUs (AMD EPYC, Intel Xeon)."]}